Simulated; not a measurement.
{"formula": "C12H8Eu2N4O14", "space_group": "C2/c", "property": "Bader charges", "method": {"name": "r²SCAN+rVV10, with Bader's analysis of the density", "program": "our DFT code", "known_error": "In our tests on over 100 crystals, our DFT code's and VASP's mean charges of an element differed by 0.01 e in the median, and by about 0.3 e at most, in perchlorates, where our DFT code's match a calculation with all the electrons."}, "notes": ["Sites are numbered by element in the order of the structure's list, and are given only where an element's atoms differ by 0.05 e or more.", "A Bader charge is not an oxidation state: in a salt it's usually smaller, and in an alloy it also counts how the atoms share the space.", "Our own script averages the atoms' charges, and gives any maximum of the density on a bond between two like atoms of a non-metal or metalloid to those atoms.", "The remaining notes are on the crystal's structure and ground state.", "r²SCAN puts Eu's filled 4f levels too high, which narrows the gap of a compound of divalent Eu or closes it, and its volume can be 5% too small. It also binds trivalent Eu too weakly, by about 0.6 eV for each Eu atom beyond its usual error, in our test against measurement.", "Beside the open 4f shell of trivalent Ce, Eu or Yb, the gap in r²SCAN+rVV10 usually opens at the 4f levels, and was 4 to 8 times too narrow in our tests on five oxides.", "r²SCAN+rVV10 can choose the wrong magnetic order, or give one to a crystal that really has none."], "caution": "The crystal's structure or ground state is in some doubt; see the notes after the results.", "structure": {"cell": {"a": 21.088, "b": 6.735, "c": 12.999, "beta": 104.47}, "sites": [["Eu", "8f", 0.1491, 0.0638, 0.1198], ["C", "8f", 0.0037, 0.0675, 0.9536], ["C", "8f", 0.0877, 0.4691, 0.2602], ["C", "8f", 0.1302, 0.3886, 0.4273], ["C", "8f", 0.1372, 0.2336, 0.3608], ["C", "8f", 0.1546, 0.4273, 0.5424], ["C", "8f", 0.171, 0.0409, 0.3815], ["O", "8f", 0.0465, 0.101, 0.6187], ["O", "8f", 0.0604, 0.1327, 0.9599], ["O", "8f", 0.1581, 0.3943, 0.0708], ["O", "8f", 0.1711, 0.2845, 0.6063], ["O", "8f", 0.1751, 0.0554, 0.7993], ["O", "8f", 0.1942, 0.0219, 0.9736], ["O", "8f", 0.2366, 0.3972, 0.8092], ["N", "8f", 0.0985, 0.4653, 0.8607], ["N", "8f", 0.1107, 0.2869, 0.2571], ["H", "8f", 0.0643, 0.4403, 0.6929], ["H", "8f", 0.0849, 0.3305, 0.8859], ["H", "8f", 0.2181, 0.3978, 0.7322], ["H", "8f", 0.2167, 0.2753, 0.8292]], "relaxed_in": "r²SCAN+rVV10", "starting_structure": "a measured one from the Crystallography Open Database"}, "values": {"mean_charges_e": {"Eu": 2.24, "C": 1.22, "O": -1.27, "N": -1.32, "H": 0.49}, "charges_of_unlike_sites_e": {"C1": 1.75, "C2": 1.11, "C3": 0.43, "C4": 0.47, "C5": 1.79, "C6": 1.76, "H1": 0.15, "H2": 0.55, "H3": 0.63, "H4": 0.64}, "mean_basin_volumes_Å3": {"Eu": 14.7, "C": 7.1, "O": 16.1, "N": 14.5, "H": 3.0}}, "ground_state": {"method": "r²SCAN+rVV10", "program": "our DFT code", "energy_above_hull_meV_per_atom": 109, "magnetic_order": "ferromagnetic", "kind_of_order_is_decided_in_this_method": false}, "notes_on_the_results": {"notes": ["The basins leave out 6% of the cell, where the density is under 0.001 electrons per bohr³.", "The remaining notes are on the crystal's structure and ground state.", "Its Eu has a moment of about 6 μB, which marks it as trivalent, or nearly so. The real trivalent ion has no moment in its ground state, since its orbital moment, which is left out here, cancels its spin. r²SCAN+rVV10 also puts its one empty majority-spin 4f level at or just above the Fermi level, which closes any real gap or makes it far too narrow.", "The magnetic order is undecided, since the lowest states are too close to rank with confidence."]}, "run_times": {"this_property": ["Our DFT code, r²SCAN+rVV10 single point with Bader charges (80 atoms, 60 k-points, spin-polarised): 5.3 min on 16 vCPUs (AMD EPYC)."]}}